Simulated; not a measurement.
{"formula": "Ca2Si", "space_group": "P6_3/mmc", "property": "electric field gradients and quadrupole couplings", "method": {"name": "r²SCAN", "program": "dft", "known_error": "In our tests on 74 crystals, 83 quadrupole couplings of various elements lay typically 10% from the measured ones, and within 25% four times in five, though small ones can be far off."}, "notes": ["The gradients are for atoms at rest. Vzz is the tensor's principal value of largest size. A coupling is the size of eQVzz/h, for the isotope's tabulated quadrupole moment Q (Stone, IAEA, INDC(NDS)-0833, 2021). A site's number counts its element's sites in the structure's order."], "caution": "Some of these results are doubtful; see the notes after them.", "structure": {"cell": {"a": 5.074, "c": 6.991}, "sites": [["Ca", "2a", 0, 0, 0], ["Ca", "2c", "1/3", "2/3", 0.25], ["Si", "2d", "1/3", "2/3", 0.75]], "relaxed_in": "r²SCAN", "starting_structure": "a calculated one from the Alexandria database"}, "values": {"sites": {"Ca1": {"Vzz_1e21_V_per_m2": -0.42, "asymmetry": 0.0, "Vzz_axis": "along c (towards a neighbouring Ca)", "isotope": "43Ca", "quadrupole_coupling_size_MHz": 0.418, "highest_NQR_line_MHz": 0.09}, "Ca2": {"Vzz_1e21_V_per_m2": 2.02, "asymmetry": 0.0, "Vzz_axis": "along c", "isotope": "43Ca", "quadrupole_coupling_size_MHz": 1.99, "highest_NQR_line_MHz": 0.427}, "Si": {"Vzz_1e21_V_per_m2": 1.55, "asymmetry": 0.0}}}, "ground_state": {"method": "r²SCAN", "program": "dft", "energy_above_hull_meV_per_atom": 54, "magnetic_order": "none"}, "notes_on_the_results": {"notes": ["At Si, a coarser mesh of k-points may change the gradient by up to a quarter, or by 0.04 × 10²¹ V/m² where it is small.", "The remaining notes are on the crystal's structure and ground state.", "The crystal lies 54 meV per atom above another structure of this formula, one from the Materials Project in space group Pnma."]}, "run_times": {"this_property": ["r²SCAN single point with electric field gradients (6 atoms, 3,072 k-points): 9 s on 16 vCPUs (Intel Xeon).", "r²SCAN single point with electric field gradients (6 atoms, 1,521 k-points): 13 s on 4 vCPUs (Intel Xeon).", "Together these used 3.3 vCPU-minutes."]}}